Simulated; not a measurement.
{"formula": "ZrAl5", "space_group": "Cmmm", "property": "orbital make-up of the electronic states", "method": {"name": "r²SCAN, with Löwdin's projections of the states", "program": "our DFT code", "known_error": "In our tests on 61 crystals, our DFT code and VASP agreed within 0.05 eV on a centre and 1 point on a share nine times in ten, but another choice of orbitals often changes a share by 10 to 60% of itself, and typically moves a centre by 0.1 eV, or by 0.3 for an early metal's d and 0.7 for a metal's p."}, "notes": ["Our DFT code projects the states on free atoms' orbitals, made orthogonal by Löwdin's method, and our own script averages over energy, so counts and shares are approximate.", "A shell's centre is the mean energy of the middle 80% of its filled states, over all its element's atoms, and its marks are the means around their 10% and 90% points. Its count includes its share of the bonds, so a formally empty shell has one too.", "Energies are from the Fermi level, and states are counted down to −17 eV. A shell may have gaps between its marks, so its centre is a mean and needn't be a level. Weight in a distant band can pull a mark far out, and the centre too.", "Densities of states are of both spins, and are converged to about 5%, except beside narrow peaks and in dips. Those at the Fermi level are averaged over about 0.1 eV, so beside a steep edge they take in its tail.", "The rest of the states lies in shells that aren't named, such as most elements' outer s, or in no orbital, as between the atoms. Most metals' empty p shells aren't projected on, so their neighbours' counts and shares take in part of that weight."], "structure": {"cell": {"a": 4.064, "b": 12.653, "c": 3.937}, "sites": [["Zr", "2a", 0, 0, 0], ["Al", "2c", 0.5, 0, 0.5], ["Al", "4i", 0, 0.3329, 0], ["Al", "4j", 0, 0.1724, 0.5]], "relaxed_in": "r²SCAN", "starting_structure": "a calculated one from the Alexandria database"}, "values": {"filled_shells": {"Zr 4d": {"electrons_per_atom": 3.5, "centre_eV": -2.5, "lower_mark_eV": -5.6, "upper_mark_eV": -0.5}, "Al 3p": {"electrons_per_atom": 2.1, "centre_eV": -4.15, "lower_mark_eV": -8.4, "upper_mark_eV": -1.0}}, "states_at_the_fermi_level_per_eV_per_atom": 0.55, "mean_states_per_eV_per_atom_in_ranges_from_the_fermi_level": {"−1.5 to 0 eV": 0.34, "−0.3 to 0 eV": 0.48, "0 to 0.3 eV": 0.57, "0 to 1.5 eV": 0.49}, "shares_at_the_fermi_level_percent": {"Al 3p": 44, "Zr 4d": 31, "the rest": 26}, "states_at_the_fermi_level_per_eV_per_atom_of_its_element": {"Zr 4d": 1.01, "Al 3p": 0.29}}, "ground_state": {"method": "r²SCAN", "program": "our DFT code", "energy_above_hull_meV_per_atom": 87, "magnetic_order": "none"}, "notes_on_the_results": {"notes": ["Within 1.5 eV of the Fermi level the density of states, per eV and atom and averaged over about 0.1 eV, is highest (0.59) at +0.25 eV. Within 1.5 eV of the Fermi level it is lowest (0.26) at −1.00 eV."]}, "run_times": {"this_property": ["Our DFT code, r²SCAN single point with density of states (6 atoms, 9×9×9 k-mesh, 17×17×17 k-mesh for the density of states): 15 s on 16 vCPUs (Intel Xeon)."]}}